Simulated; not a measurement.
{"formula": "Zr3Pt5", "space_group": "P4/mmm", "property": "orbital make-up of the electronic states", "method": {"name": "r²SCAN, with Löwdin's projections of the states", "program": "our DFT code", "known_error": "In our tests on 61 crystals, our DFT code and VASP agreed within 0.05 eV on a centre and 1 point on a share nine times in ten, but another choice of orbitals often changes a share by 10 to 60% of itself, and typically moves a centre by 0.1 eV, or by 0.3 for an early metal's d and 0.7 for a metal's p."}, "notes": ["Our DFT code projects the states on free atoms' orbitals, made orthogonal by Löwdin's method, and our own script averages over energy, so counts and shares are approximate.", "A shell's centre is the mean energy of the middle 80% of its filled states, over all its element's atoms, and its marks are the means around their 10% and 90% points. Its count includes its share of the bonds, so a formally empty shell has one too.", "Energies are from the Fermi level, and states are counted down to −12 eV, or −17 for Zr 4d. A shell may have gaps between its marks, so its centre is a mean and needn't be a level. Weight in a distant band can pull a mark far out, and the centre too.", "Densities of states are of both spins, and are converged to about 5%, except beside narrow peaks and in dips. Those at the Fermi level are averaged over about 0.1 eV, so beside a steep edge they take in its tail.", "The rest of the states lies in shells that aren't named, such as most elements' outer s, or in no orbital, as between the atoms. Most metals' empty p shells aren't projected on, so their neighbours' counts and shares take in part of that weight.", "These states are calculated without spin–orbit coupling, which would split Pt 5d."], "structure": {"cell": {"a": 3.497, "c": 11.636}, "sites": [["Zr", "1a", 0, 0, 0], ["Zr", "2h", 0.5, 0.5, 0.3591], ["Pt", "1b", 0, 0, 0.5], ["Pt", "2g", 0, 0, 0.2551], ["Pt", "2h", 0.5, 0.5, 0.1207]], "relaxed_in": "r²SCAN", "starting_structure": "a calculated one from the Alexandria database"}, "values": {"filled_shells": {"Zr 4d": {"electrons_per_atom": 2.9, "centre_eV": -3.06, "lower_mark_eV": -5.6, "upper_mark_eV": -0.5}, "Pt 5d": {"electrons_per_atom": 8.9, "centre_eV": -3.44, "lower_mark_eV": -5.2, "upper_mark_eV": -1.6}}, "states_at_the_fermi_level_per_eV_per_atom": 0.38, "mean_states_per_eV_per_atom_in_ranges_from_the_fermi_level": {"−1.5 to 0 eV": 0.61, "−0.3 to 0 eV": 0.44, "0 to 0.3 eV": 0.4, "0 to 1.5 eV": 0.5}, "shares_at_the_fermi_level_percent": {"Zr 4d": 46, "Pt 5d": 25, "the rest": 29}, "states_at_the_fermi_level_per_eV_per_atom_of_its_element": {"Zr 4d": 0.47, "Pt 5d": 0.15}}, "ground_state": {"method": "r²SCAN", "program": "our DFT code", "energy_above_hull_meV_per_atom": 36, "magnetic_order": "none"}, "notes_on_the_results": {"notes": ["Within 1.5 eV of the Fermi level the density of states, per eV and atom and averaged over about 0.1 eV, is highest (1.10) at −1.25 eV. Within 1.5 eV of the Fermi level it is lowest (0.38) at the Fermi level."]}, "run_times": {"this_property": ["Our DFT code, r²SCAN single point with density of states (8 atoms, 300 k-points, 2,166-point k-mesh for the density of states): 13 s on 16 vCPUs (AMD EPYC)."]}}